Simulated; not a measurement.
{"formula": "HfRhCuZn", "space_group": "I-4m2", "property": "plasma frequency and Fermi velocity", "method": {"name": "r²SCAN", "program": "The DFT code and BoltzTraP2 26.3.1", "known_error": "In our tests on 28 metals, its plasma frequencies missed the measured ones by 13% in the median and were mostly too high, most of all in the magnets Fe and FeSn, at 1.7 and 2.6 times the measured."}, "notes": ["BoltzTraP2 interpolated the bands from 6112 irreducible k-points. The sums over the Fermi surface are at 300 K, without spin–orbit coupling. The plasma frequency is Drude's, unscreened. All electrons are taken to have one mean free path λ, which isn't calculated. Correlations that make electrons heavier are left out."], "values": {"plasma_frequency_eV": 2.5, "rms_fermi_velocity_1e5_m_per_s": 3.96, "resistivity_times_mean_free_path_1e-16_ohm_m2": 35.4, "lowest_plasma_frequency_eV": 1.37, "highest_plasma_frequency_eV": 2.9, "resistivity_times_mean_free_path_along_best_axis_1e-16_ohm_m2": 27.5, "resistivity_times_mean_free_path_along_worst_axis_1e-16_ohm_m2": 83.8}, "structure": {"cell": {"a": 3.971, "c": 7.522}, "sites": [["Hf", "2a", 0, 0, 0], ["Rh", "2c", 0, 0.5, 0.25], ["Cu", "2d", 0, 0.5, 0.75], ["Zn", "2b", 0, 0, 0.5]], "relaxed_in": "r²SCAN", "starting_structure": "a calculated one from the Alexandria database"}, "ground_state": {"method": "r²SCAN", "program": "dft", "energy_above_hull_meV_per_atom": 102, "magnetic_order": "none"}, "notes_on_the_results": {"notes": ["The plasma frequency is 2.90 eV in the ab plane and 1.37 along c, with a root mean square of 2.50. On their own k-mesh, these sums have 0.23 states per eV and atom at the Fermi level.", "The resistivity times λ is 27.5 × 10⁻¹⁶ Ω m² in the ab plane and 83.8 along c, with a harmonic mean of 35.4."]}, "run_times": {"this_property": ["r²SCAN single point with band energies, 7 runs (4 atoms, 800 k-points): from 14 s (bands at 114 k-points) to 34 s (bands at 320 k-points) on 4 vCPUs, summing to 3.0 min.", "r²SCAN single point with band energies, 4 runs (4 atoms, 800 k-points): from 13 s (bands at 2,038 k-points) to 21 s (bands at 2,041 k-points) on 16 vCPUs (AMD EPYC), summing to 64 s.", "BoltzTraP2, band interpolation and Boltzmann transport, 4 runs (4 atoms, 4 bands): from 7 s (114 irreducible k-points) to 28 s (2,041 irreducible k-points) on 4 vCPUs (Intel Xeon), summing to 50 s.", "BoltzTraP2, band interpolation and Boltzmann transport (4 atoms, 4 bands, 6,112 irreducible k-points): 2.7 min on 32 vCPUs (Intel Xeon).", "Together these used 2.0 vCPU-hours."]}}